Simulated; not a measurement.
{"formula": "CaPb2PuO6", "space_group": "P2_1/c", "property": "refractive index and optical absorption", "method": {"name": "r²SCAN by independent particles, moved to HSE06's gap, without excitons, local fields, phonons or spin–orbit coupling", "program": "dft", "known_error": "We have no test on magnets, and in our tests on 54 other crystals with direct gaps over 1.2 eV, it missed the refractive index measured below the gap by 3% on average."}, "notes": ["Spin–orbit coupling, which is left out, splits a partly filled f shell, and may change the gap and this spectrum markedly.", "The onsets share the error of HSE06's gap. We have no test on such magnets, and in our tests on four magnetic dioxides of actinides HSE06 missed the measured gap by 0.3 eV on average.", "Coordinates of k are in the reciprocal axes of the conventional cell.", "The remaining notes are on the crystal's structure and ground state.", "A partly filled 5f shell has several states in r²SCAN, and a calculation can end in one that is up to 0.1 eV per atom above the lowest, with another gap and another ranking of the magnetic orders.", "r²SCAN puts the filled 5f levels of plutonium too high and the empty ones too low, so the real gap may be much wider than r²SCAN's, as it was by 1.5 to 2 eV in our tests of three dioxides.", "r²SCAN can choose the wrong magnetic order, or give one to a crystal that really has none."], "caution": "Some of these results are doubtful; see the notes after them.", "structure": {"cell": {"a": 5.861, "b": 6.116, "c": 10.586, "beta": 123.78}, "sites": [["Ca", "2a", 0, 0, 0], ["Pb", "4e", 0.251, 0.0539, 0.7255], ["Pu", "2d", 0.5, 0, 0.5], ["O", "4e", 0.1715, 0.1675, 0.4852], ["O", "4e", 0.2906, 0.7364, 0.4604], ["O", "4e", 0.3449, 0.0464, 0.2573]], "relaxed_in": "r²SCAN", "starting_structure": "a calculated one from the Alexandria database"}, "values": {"refractive_index_at_long_wavelengths": 2.23, "electronic_permittivity": 4.99, "refractive_index_at_589_nm": 2.34, "refractive_index_at_589_nm_by_polarisation": {"nearly perpendicular to the ab plane": 2.24, "along b": 2.36, "at 3° from a": 2.4}, "birefringence_at_long_wavelengths": 0.133, "birefringence_at_589_nm": 0.153, "abbe_number": null, "onset_of_direct_absorption_at_1_per_μm_eV": 2.51, "onset_above_band_gap_eV": 0.17, "onset_of_direct_absorption_at_10_per_μm_eV": 3.64, "direct_absorption_at_589_nm_per_μm": 0, "efficiency_of_an_ideal_solar_cell_0.5_μm_thick_by_direct_absorption_percent": 8.4}, "ground_state": {"method": "r²SCAN", "program": "dft", "energy_above_hull_meV_per_atom": 58, "magnetic_order": "ferromagnetic", "kind_of_order_is_decided_in_this_method": false}, "notes_on_the_results": {"notes": ["Every transition is moved up by 1.48 eV, which makes the least direct gap 2.38 eV, as in HSE06. The band gap in HSE06 is 2.34 eV, and without phonons nothing is absorbed between the two.", "The transition across r²SCAN's least direct gap, at the zone-boundary point k = (0.5, 0, −1), is forbidden or nearly so: its Kane energy 2|p|²/m is under 0.01 eV. No transition at that point up to 3.0 eV higher has a mean Kane energy of 1 eV.", "Some polarisation reaches 1 per μm at 2.49 eV, and at 2.60 eV all of them do, a spread of 0.11 eV. The first polarisation lies along b and the last at 54° from c, 90° apart.", "Up to 9 eV, the mean ε₂, smoothed by 0.1 eV, has peaks of 0.34 at 2.7 eV, 6.7 at 7.7 eV and 7.3 at 8.5 eV.", "The mean index rises by 0.1271 from 656 to 486 nm, for an Abbe number of 10.5, which doesn't count, since the crystal absorbs at or near those wavelengths.", "Sunlight (AM1.5G) offers 8.3 mA/cm² above the band gap of 2.34 eV, of which a film 500 nm thick on a mirror, with no reflection at its front, absorbs 4.5. With only the radiative loss of a perfect absorber with that gap, a film's efficiency would be 8.4%. That is as uncertain as the absorption near the edge.", "The shift exceeds the gap that it corrects, so the strength of the absorption near the edge is uncertain. Where that absorption is strong, the index is uncertain too, even at long wavelengths. In a magnet one shift for all transitions is crude, and those within an ion's own shell, which colour many such crystals, are missing. With Pb and Pu, spin–orbit coupling could lower the edge by anything from almost nothing to about 1.2 eV, and no value from this spectrum is corrected for that. If p, d or f levels of Pb and Pu form a band edge, spin–orbit coupling mixes them, which can brighten a weak or forbidden transition, though not one that parity forbids, and can shrink the spread between polarisations. r²SCAN misplaces the f levels of Pu, so the transitions from or to them are unreliable.", "The remaining notes are on the crystal's structure and ground state.", "The ground state's moments on plutonium are the spins alone, without the orbital moments that spin–orbit coupling brings. The real moments on plutonium, and their order, may be quite different, or they may vanish.", "The magnetic order is undecided, since the lowest states are too close to rank with confidence.", "The gap depends on the order: in r²SCAN and on the same k-points, another state, with opposed spins and no net moment, has a gap that is 0.11 eV wider."]}, "run_times": {"this_property": ["HSE06 single point with band energies, 2 runs (20 atoms, 24 k-points, bands at 5 k-points, spin-polarised): 11 to 13 min each on 16 vCPUs (Intel Xeon).", "PBEsol+U single point, 2 runs (20 atoms, 8 k-points, spin-polarised): 29 to 38 s each on 4 vCPUs (Intel Xeon).", "PBEsol+U search for the lowest filling of the orbitals (20 atoms, 8 k-points, spin-polarised, light settings): 96 s on 4 vCPUs (Intel Xeon).", "r²SCAN single point with independent-particle optics, 2 runs (20 atoms, 144 k-points, spin-polarised): 1.9 min (1 k-point for the optics, 61 empty bands) and 19 min (100 empty bands, k·p interpolation between the k-points) on 16 vCPUs (Intel Xeon).", "Together these used 12 vCPU-hours."]}}